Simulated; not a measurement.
{"formula": "La4N2Se3", "space_group": "C2/c", "property": "point defect", "of": {"defect": "Se vacancy", "site": ["Se", "4e", 0, 0.4031, 0.25]}, "method": {"name": "HSE06 supercell at one k-point, with the atoms held where r²SCAN+rVV10 left them after a search in PBEsol, and corrected for its size", "program": "VASP 6.6.1, with our DFT code for the band gap and the permittivities, and pydefect 0.10.1 for the correction", "known_error": "Seven anion vacancies' levels were 0.5 eV from measured ones on average."}, "notes": ["The remaining notes are on the crystal's structure and ground state.", "The gap in r²SCAN+rVV10 is typically 20 to 30% too narrow, by our tests."], "caution": "Some of these results are doubtful; see the notes after them.", "structure": {"cell": {"a": 13.347, "b": 10.342, "c": 6.57, "beta": 89.96}, "sites": [["La", "8f", 0.1255, 0.1816, 0.0295], ["La", "8f", 0.1647, 0.422, 0.5741], ["N", "8f", 0.2058, 0.3745, 0.9164], ["Se", "4e", 0, 0.4031, 0.25], ["Se", "8f", 0.1162, 0.1308, 0.5356]], "relaxed_in": "r²SCAN+rVV10", "starting_structure": "a calculated one from the Materials Project"}, "values": {"host_band_gap_eV": 2.39, "stable_charges": [2, 1, 0], "further_charges_may_be_stable": true, "transition_levels": [{"charges": "+2/+1", "above_valence_band_eV": 1.72, "below_conduction_band_eV": 0.67}, {"charges": "+1/0", "above_valence_band_eV": null, "below_conduction_band_eV": null}]}, "ground_state": {"method": "r²SCAN+rVV10", "program": "our DFT code", "energy_above_hull_meV_per_atom": 0, "magnetic_order": "none"}, "notes_on_the_results": {"notes": ["Charges from +2 to 0 were calculated, in a supercell of 54 atoms whose images lie 10.3 Å apart. There, at one mean-value k-point, away from Γ, VASP relaxed six defect structures with PBEsol, and then, with r²SCAN+rVV10, the best at each charge that the defect held. A relaxation stops, often at its first step in the second functional, once it is predicted to gain under 4 meV more in the first or 8 meV in the second, and that gain is counted. One that runs out of steps may have up to 50 meV left. The size correction (after Kumagai and Oba) uses a static permittivity of 15 to 23 by axis. Of two sites it is on the one that is lowest at a charge of +2, by 0.25 eV in PBEsol. Its other charges were started only there, and on another site its levels may differ.", "VASP then ran HSE06 on three of the defect's structures and on the perfect cell, with the atoms held. Those are the states that were stable in r²SCAN or might become so, and the hybrid hasn't tested any other charge. The valence-band top is the perfect cell's highest level, moved by r²SCAN's step from its k-point to the true top, and the gap of 2.4 eV is HSE06's by our DFT code.", "As the Fermi level rises through the gap, the defect's charge goes from +2 to +1, then 0. (+2/+1) lies 1.72 eV above the valence-band top and 0.67 eV below the conduction-band bottom. (+1/0) isn't settled: at a charge of 0, a further electron may well be held like the one before it, but this method can't show by how much. It isn't known whether the defect can turn negative.", "Counting from the valence-band top, the study from r²SCAN+rVV10's energies, in the same gap, has (+2/+1) at 1.61 eV; (+1/0) at 2.34 eV.", "At a charge of +2, its 6 nearest La (at first 3.07 to 3.19 Å away) move about 0.1 Å outwards, its 2 nearest N (at first 3.53 Å away) move about 0.1 Å inwards, and its 2 nearest Se (at first 3.72 Å away) move about 0.25 Å inwards. At a charge of +1, with one unpaired electron and 71% of the atoms' spin on six La, its 6 nearest La (at first 3.07 to 3.19 Å away) move about 0.05 Å outwards, its 2 nearest N (at first 3.53 Å away) move about 0.1 Å inwards, and its 2 nearest Se (at first 3.72 Å away) move about 0.15 Å inwards.", "Much of the conduction-band bottom lies on La, whose 4f levels r²SCAN+rVV10 misplaces, so the defect's levels are less sure than usual.", "These further numbers aren't settled. By HSE06's own states, at +2, +1 and 0, (+1/0) lies 0.03 eV inside the conduction band.", "The study in r²SCAN has these doubts, which the hybrid hasn't tested. With the Fermi level at the valence-band top, N on Se's site and a distant vacancy of N together cost 0.7 eV less, so there this vacancy may turn into such a pair.", "Another form of this crystal is 2 meV per atom lower, so this one may be unstable to a distortion that this supercell can't hold."]}, "run_times": {"this_property": ["Our DFT code, r²SCAN single point (18 atoms, 24 k-points): 17 s on 4 vCPUs (AMD EPYC).", "Our DFT code, r²SCAN single point (18 atoms, 90 k-points): 15 s on 16 vCPUs (AMD EPYC).", "Our DFT code, r²SCAN single point with band energies, 3 runs (18 atoms, 24 k-points): from 12 s (bands at 63 k-points) to 19 s (bands at 66 k-points) on 16 vCPUs, summing to 46 s.", "Our DFT code, r²SCAN single point with band energies (18 atoms, 24 k-points, bands at 15 k-points): 21 s on 4 vCPUs (AMD EPYC).", "Our DFT code, HSE06 single point with band energies (18 atoms, 36 k-points, bands at 5 k-points): 4.5 min on 32 vCPUs (AMD EPYC).", "Our DFT code, r²SCAN single point with band energies (18 atoms, 50 k-points, bands at 4 k-points): 31 s on 4 vCPUs (AMD EPYC).", "Our DFT code, r²SCAN DFPT Γ-point phonons, permittivity and Born charges with their ground state (18 atoms, 32 k-points, further k-points of its own for the field's response): 83 s on 16 vCPUs (AMD EPYC).", "pydefect, finite-size charge corrections, 8 runs: 2 to 5 s each on 4 vCPUs (AMD EPYC), summing to 23 s.", "Its runs, timed or not, include those on the perfect crystal, and the semilocal search for the defect's structures."]}}